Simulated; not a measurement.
{"formula": "Mn3FeN", "space_group": "Pm-3m", "property": "magnetocrystalline anisotropy and orbital moments", "method": {"name": "r²SCAN with spin–orbit coupling, in the projected form, by second variation, summed by tetrahedra, without the spins' canting", "program": "dft", "known_error": "On 20 ferromagnetic metals in our tests, given their measured structures and orders, it had the measured easy direction for 16 and the anisotropy constant within a factor of two for 10, but another order can reverse its sign. r²SCAN has no unique form for spins that can tilt. On 60 random magnets with small cells, in the DFT code but with smearing, older PAW data and coarser k-meshes, the spin–orbit part in its multicollinear form, which we trust less, differed from the projected form's by a median of 21%, and had the other sign for 6."}, "notes": ["The anisotropy is for 0 K, and includes the dipolar energy. We haven't tested the orbital moments against measurements.", "The remaining notes are on the crystal's structure and ground state.", "A non-collinear magnetic order, of which none was calculated, may be lower.", "r²SCAN can give a metal moments that are too large, or that the real one lacks, and can choose the wrong order.", "r²SCAN's large moments on Mn made several metals' volumes over 5% too large in our tests.", "r²SCAN puts the magnetic metals Cr, Fe and Co too low in energy beside many of their compounds, so this crystal's energy above the hull may be too high."], "caution": "The crystal's structure or ground state is in some doubt; see the notes after the results.", "values": {"anisotropy_constant_MJ_per_m3": -1.17, "anisotropy_energy_meV_per_magnetic_atom": -0.11, "easy_plane_at_right_angles_to": "c", "direction_is_clear_of_the_k_point_error": true, "orbital_moments_μB": {"spins along c": {"Mn": 0.007, "Fe": 0.062, "N": -0.003}, "spins along a": {"Mn": 0.007, "Fe": 0.052, "N": -0.001}}}, "structure": {"cell": {"a": 3.914}, "sites": [["Mn", "3c", 0, 0.5, 0.5], ["Fe", "1a", 0, 0, 0], ["N", "1b", 0.5, 0.5, 0.5]], "relaxed_in": "r²SCAN", "starting_structure": "a calculated one from the Alexandria database"}, "ground_state": {"method": "r²SCAN", "program": "dft", "energy_above_hull_meV_per_atom": 50, "magnetic_order": "antiferromagnetic"}, "notes_on_the_results": {"notes": ["In the calculated order, spins are opposed in 1/3 of the Fe–Mn pairs at 2.77 Å and in 1/3 of the Mn–Mn pairs at 2.77 Å. The real crystal's pattern can be another.", "Spin–orbit coupling is added to the collinear state by second variation. In r²SCAN the spin moments within atomic spheres are Mn ±3.03 and ±2.86; Fe ±3.02; N ±0.09 μB. The magnetic atoms are taken to be those of Mn and Fe.", "The spins lie in the plane at right angles to c. Along c they cost 0.109 meV per magnetic atom more, so K = −1.17 MJ/m³, to within about 0.01 from the k-points and how they are summed. The order has less symmetry than the crystal, and this is for the domain whose spins are reversed by the shortest step along c and kept by that along a.", "In meV per magnetic atom, the energy along a less that along c is made of +0.067 from spin–orbit coupling in second variation with smearing, +0.000 from removing the smearing and −0.176 from the dipolar fields between the atoms (without a sample's shape). Half the change in each element's spin–orbit energy is Mn −0.003, Fe +0.069, N +0.000. That splits what two elements cause together equally between them, and would add up to the first part if second order were exact.", "Orbital moments are means over a site's atoms, projected on orthogonalised (Löwdin) atomic orbitals, in second variation, and positive where parallel to the atom's spin.", "The dipolar part is summed over the spin density of the run without spin–orbit coupling. It leaves out each atom's field on itself, taking an atom to be all the points that lie nearest to it. With touching spheres as the atoms, it would be −0.175 meV per magnetic atom, in place of −0.176.", "In its projected form, r²SCAN sees the spin density only along the direction that is being tested, so a tilt of the spins away from that direction has no exchange field. Symmetry lets the spins cant when they lie along some of these directions. The projected form leaves out the energy of that canting, which can exceed the whole anisotropy, and reverse its sign.", "The finest k-mesh has 3,456 points. The directions' energies are summed on it by tetrahedra, which have no smearing but converge more slowly with the k-mesh. The density, the spin and orbital moments and the elements' shares have a Gaussian smearing of 0.1 eV. The PAW data and the cutoff, of 561 eV, are the defaults of the DFT code.", "The remaining notes are on the crystal's structure and ground state.", "In its magnetic order, a distortion strains the crystal by up to 0.7% and shifts atoms by up to 0.03 Å, which is averaged out in the structure that is given."]}, "run_times": {"this_property": ["r²SCAN single point (10 atoms, 432 k-points, spin-polarised): 38 s on 4 vCPUs (Intel Xeon).", "NumPy and SciPy, dipolar sum over the spin density: 5 s on 4 vCPUs (Intel Xeon).", "r²SCAN single point with force-theorem magnetic anisotropy, continued from the converged state (10 atoms, 432 k-points, 3,456-point k-mesh for the non-self-consistent bands, spin-polarised): 6.7 min on 4 vCPUs (Intel Xeon).", "Together these used 30 vCPU-minutes."]}}